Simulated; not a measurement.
{"formula": "TiBe12", "space_group": "I4/mmm", "property": "the elastic constants, and the bulk, shear and Young's moduli", "method": {"name": "small strains, starting from the crystal as relaxed in PBE+D3", "program": "our DFT code", "run_in": "PBE+D3", "as_run": ["Our DFT code strained the relaxed crystal, in PBE+D3."], "in_general": "The cell is strained slightly along each independent direction, its atoms are relaxed, and the elastic constants are read from the stresses, in the ground state's own method and magnetic order. The moduli are Hill's means for a dense polycrystal at 0 K. They say how a perfect crystal gives at first, and nothing of when it yields or breaks. Our DFT code, VASP or ABINIT gives the forces and stresses, and our own scripts fit the constants to them. Outside our DFT code they also relax the atoms, and they correct VASP's stress for its cutoff."}, "notes": ["Our DFT code strained the relaxed crystal, in PBE+D3."], "values": {"bulk_modulus_in_GPa": 138, "shear_modulus_in_GPa": 153, "Young's_modulus_in_GPa": 335}, "structure": {"cell": {"a": 7.182, "c": 4.07}, "sites": [["Ti", "2a", 0, 0, 0], ["Be", "8f", 0.25, 0.25, 0.25], ["Be", "8i", 0.3519, 0, 0], ["Be", "8j", 0.2822, 0.5, 0]], "relaxed_in": "PBE+D3", "starting_structure": "a calculated one from the Materials Project"}, "notes_on_the_results": {"notes": ["Elastic constants in GPa (atoms relaxed under strains of about 2%, x along a and y in the plane of a and b): C₁₁ = 396, C₁₂ = −5.3, C₁₃ = 33.2, C₃₃ = 329, C₄₄ = 144, C₆₆ = 131.", "A polycrystal, by Hill's mean: bulk modulus 138 GPa, shear modulus 153 GPa, Young's modulus 335 GPa, Poisson's ratio 0.10."]}, "run_times": {"this_calculation": ["Our DFT code, PBE+D3 relaxation in a fixed cell for the elastic constants, 4 runs (13 atoms, 17×17×17 k-mesh): from 19 s (4 steps) to 53 s (5 steps) on 16 vCPUs (AMD EPYC), summing to 2.4 min."]}}